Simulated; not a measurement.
{"formula": "Ag2MnBr5", "space_group": "Cm", "property": "magnetic ordering temperature, exchange couplings and magnons", "method": {"name": "r²SCAN linear response, with a classical Monte Carlo", "program": "The DFT code and UppASD 6.0.2"}, "notes": ["These values belong to the calculated collinear order, which may well not be the real one, and another order would have others.", "The spins are turned slightly, with all the electrons free to relax, and the energy is mapped on E = −Σ J e·e over pairs of unit vectors, so a positive J favours parallel spins.", "The response leaves out the U with which the crystal was relaxed.", "The model leaves out anisotropy, which can hold a collinear order against a small gain.", "The Curie–Weiss temperature is much rougher than an ordering temperature, and can have the wrong sign where couplings compete.", "A coupling's neighbours are the number of such pairs that an atom of its first site has, on average.", "The remaining notes are on the crystal's structure and ground state.", "r²SCAN+U+rVV10 can choose the wrong magnetic order, or give one to a crystal that really has none."], "caution": "Some of these results are doubtful; see the notes after them.", "values": {"neel_temperature_K": null, "mean_field_temperature_K": null, "curie_weiss_temperature_K": 55, "model_keeps_the_order": false, "magnon_bandwidth_meV": null, "mean_spins_with_what_they_induce_μB": {"Mn": 4.75}, "chief_couplings": [{"pair": "Mn–Mn", "distance_Å": 5.8, "neighbours": 2, "spins": "opposed", "J_meV": -6.02}, {"pair": "Mn–Mn", "distance_Å": 6.79, "neighbours": 4, "spins": "opposed", "J_meV": -0.17}, {"pair": "Mn–Mn", "distance_Å": 8.77, "neighbours": 2, "spins": "parallel", "J_meV": 6.08}, {"pair": "Mn–Mn", "distance_Å": 8.8, "neighbours": 2, "spins": "opposed", "J_meV": 6.05}, {"pair": "Mn–Mn", "distance_Å": 12.42, "neighbours": 4, "spins": "opposed", "J_meV": 0.76}]}, "structure": {"cell": {"a": 10.713, "b": 8.767, "c": 5.803, "beta": 124.85}, "sites": [["Ag", "4b", 0, 0.2311, 0], ["Mn", "2a", 0.2223, 0, 0.8714], ["Br", "2a", 0.21, 0, 0.415], ["Br", "2a", 0.5236, 0, 0.2234], ["Br", "2a", 0.9272, 0, 0.6478], ["Br", "4b", 0.2336, 0.2938, 0.9506]], "relaxed_in": "r²SCAN+U+rVV10 (U = 1.7 eV on Mn)", "starting_structure": "a calculated one from the Alexandria database"}, "ground_state": {"method": "r²SCAN+U+rVV10", "program": "dft", "energy_above_hull_meV_per_atom": 74, "magnetic_order": "antiferromagnetic"}, "notes_on_the_results": {"notes": ["An oxide or a halide without a gap is often a false metal, whose couplings can be far from the real crystal's.", "In this calculation it is a metal.", "All of one atom's couplings add up to: Mn +9.22 meV. In such a sum each counts as positive where it favours this order. The model fades them out between 12 and 24 Å, and each sum is of the faded ones, though the chief couplings are given whole. In the model, parallel spins lie 2.5 meV per spin below this order, with the structure held.", "Cooled in UppASD, the model ends in a spiral or canted state, 15 meV per spin below this order. That gain is 76.4% of the cooled state's energy. In that state the Mn–Mn pairs at 8.80 Å that are opposed in this order have a mean cosine of +1.00, and the Mn–Mn pairs at 12.42 Å that are opposed in this order have a mean cosine of +1.00.", "In a classical Monte Carlo (UppASD) the cooled state orders at 112 K, against 151 K in mean field. Since that state isn't the collinear order that was calculated, neither of its temperatures is given as a value. Couplings from small turns may not hold so far from the calculated order, so they suggest only that turning some spins would lower it.", "The response is on a k-mesh of 192 points, with a smearing of 0.1 eV.", "A metal's distant couplings converge slowly. In our test on 142 metals of up to 16 atoms, by the force theorem, a k-mesh 1.5 times as fine, with the couplings faded out by 36 Å, changed the mean-field temperature by a median 1%. It changed those stiffnesses and magnon speeds that we would give as values by a median 3%, and one in ten by over 14%, and it reversed the order's stability against small turns in 9 of the metals.", "The remaining notes are on the crystal's structure and ground state.", "The crystal's relaxation moved far from the starting structure.", "The crystal comes out as a metal with its U, which suits insulators: a U favours moments, and an order of charges or orbitals that would open a gap can be missed."]}, "run_times": {"this_property": ["r²SCAN single point (16 atoms, 36 k-points, spin-polarised, light settings): 94 s on 4 vCPUs (Intel Xeon).", "r²SCAN single point with exchange couplings (16 atoms, 192 k-points, spin-polarised): 11 min on 16 vCPUs (Intel Xeon).", "UppASD, classical Heisenberg Monte Carlo temperature scan with the model's ground state (2 spins and 252 couplings per cell, supercells of some thousands of spins): 3.7 min on 2 vCPUs (AMD EPYC).", "Together these used 3.1 vCPU-hours."]}}